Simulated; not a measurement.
{"formula": "CaLa2S4", "space_group": "Pnma", "property": "Bader charges", "method": {"name": "r²SCAN+rVV10, with Bader's analysis of the density", "program": "our DFT code", "known_error": "In our tests on over 100 crystals, our DFT code's and VASP's mean charges of an element differed by 0.01 e in the median, and by about 0.3 e at most, in perchlorates, where our DFT code's match a calculation with all the electrons."}, "notes": ["Sites are numbered by element in the order of the structure's list, and are given only where an element's atoms differ by 0.05 e or more.", "A Bader charge is not an oxidation state: in a salt it's usually smaller, and in an alloy it also counts how the atoms share the space.", "Our own script averages the atoms' charges, and gives any maximum of the density on a bond between two like atoms of a non-metal or metalloid to those atoms.", "The remaining notes are on the crystal's structure and ground state.", "The gap in r²SCAN+rVV10 is typically 20 to 30% too narrow, by our tests."], "structure": {"cell": {"a": 13.599, "b": 4.075, "c": 13.496}, "sites": [["Ca", "4c", 0.1274, 0.25, 0.075], ["La", "4c", 0.3602, 0.25, 0.2917], ["La", "4c", 0.3878, 0.25, 0.9122], ["S", "4c", 0.02, 0.25, 0.8834], ["S", "4c", 0.2512, 0.25, 0.4744], ["S", "4c", 0.2774, 0.25, 0.7309], ["S", "4c", 0.4697, 0.25, 0.1122]], "relaxed_in": "r²SCAN+rVV10", "starting_structure": "a guess, made by putting other elements into another crystal's structure, and relaxing or resizing it with learned potentials"}, "values": {"mean_charges_e": {"Ca": 1.56, "La": 1.92, "S": -1.35}, "charges_of_unlike_sites_e": {"S1": -1.4, "S2": -1.36, "S3": -1.34, "S4": -1.3}, "mean_basin_volumes_Å3": {"Ca": 14.5, "La": 21.1, "S": 32.6}}, "ground_state": {"method": "r²SCAN+rVV10", "program": "our DFT code", "energy_above_hull_meV_per_atom": 103, "magnetic_order": "none"}, "notes_on_the_results": {"notes": ["The remaining notes are on the crystal's structure and ground state.", "Another structure of this formula, one from the Materials Project in space group I-42d, lies 97 meV per atom below the crystal."]}, "run_times": {"this_property": ["Our DFT code, r²SCAN+rVV10 single point with Bader charges (28 atoms, 48 k-points): 50 s on 16 vCPUs (Intel Xeon)."]}}